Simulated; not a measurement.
{"formula": "NiAl2TeO6", "space_group": "C2/c", "property": "Bader charges", "method": {"name": "r²SCAN+U (U = 2.4 eV on Ni), with Bader's analysis of the density", "program": "our DFT code", "known_error": "In our tests on over 100 crystals, our DFT code's and VASP's mean charges of an element differed by 0.01 e in the median, and by about 0.3 e at most, in perchlorates, where our DFT code's match a calculation with all the electrons."}, "notes": ["Sites are numbered by element in the order of the structure's list, and are given only where an element's atoms differ by 0.05 e or more.", "A Bader charge is not an oxidation state: in a salt it's usually smaller, and in an alloy it also counts how the atoms share the space.", "Our own script averages the atoms' charges, and gives any maximum of the density on a bond between two like atoms of a non-metal or metalloid to those atoms.", "The values leave out spin–orbit coupling.", "The remaining notes are on the crystal's structure and ground state.", "In our tests on oxides of divalent Mn or Ni, the gap in r²SCAN with a U was mostly too narrow, by up to 1.8 eV.", "r²SCAN+U can choose the wrong magnetic order, or give one to a crystal that really has none."], "caution": "The crystal's structure or ground state is in some doubt; see the notes after the results.", "values": {"mean_charges_e": {"Ni": 1.36, "Al": 2.56, "Te": 2.44, "O": -1.49}, "charges_of_unlike_sites_e": {"O1": -1.4, "O2": -1.43, "O3": -1.64}, "mean_basin_volumes_Å3": {"Ni": 9.1, "Al": 3.6, "Te": 14.3, "O": 13.9}}, "structure": {"cell": {"a": 10.09, "b": 8.578, "c": 5.442, "beta": 104.08}, "sites": [["Ni", "4e", 0, 0.0906, 0.25], ["Al", "8f", 0.2089, 0.4047, 0.2636], ["Te", "4e", 0, 0.7178, 0.25], ["O", "8f", 0.105, 0.1083, 0.6447], ["O", "8f", 0.1196, 0.2391, 0.1136], ["O", "8f", 0.1641, 0.4447, 0.5443]], "relaxed_in": "r²SCAN+U (U = 2.4 eV on Ni)", "starting_structure": "a calculated one from the Alexandria database"}, "ground_state": {"method": "r²SCAN+U", "program": "our DFT code", "energy_above_hull_meV_per_atom": 70, "magnetic_order": "antiferromagnetic", "kind_of_order_is_decided_in_this_method": false}, "notes_on_the_results": {"notes": ["The remaining notes are on the crystal's structure and ground state.", "The magnetic order is undecided, since the lowest states are too close to rank with confidence."]}, "run_times": {"this_property": ["Our DFT code, r²SCAN+U single point with Bader charges (40 atoms, 90 k-points, spin-polarised): 1.9 min on 16 vCPUs (Intel Xeon)."]}}